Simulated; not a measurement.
{"formula": "Ir2AuBe3", "space_group": "P4/mmm", "property": "optical response and colour of a metal", "method": {"name": "r²SCAN", "program": "dft", "known_error": "In our tests on 21 metals, its reflectance near 633 nm missed the measured one by 4 percentage points in the median, but by 19 to 28 in copper, TiN and AuAl₂, and in an earlier test by 38 in VN."}, "notes": ["The spectrum is that of independent particles, without local fields or spin–orbit coupling. The free electrons' damping isn't calculated, but taken as 0.1 eV. The transitions between bands are smeared by 0.1 eV, and their lifetimes, which would smooth peaks and dips, are left out.", "A reflectance is a flat surface's at normal incidence, and the colour is that of its mirror reflection in daylight. They and ε are means over polarisations. The film is free-standing and has that mean ε, and the sunlight is AM1.5G. The sphere is far smaller than the wavelength, and a value for a range is a mean over photon energy. The dip is the lowest clear local minimum from 390 to 750 nm, and its place is only rough.", "The lowest plasmon is taken as the first energy at which ε₁ rises through zero with an ε₂ under 2, or under 5 if that zero is sharp. The strongest peak of energy loss can lie far higher. Over 8 eV ε₁ often grazes zero, so the plasmon can be many eV wide, and another zero could have counted. Its energy hasn't been tested against measurement."], "structure": {"cell": {"a": 2.859, "c": 8.417}, "sites": [["Ir", "2g", 0, 0, 0.3355], ["Au", "1a", 0, 0, 0], ["Be", "1d", 0.5, 0.5, 0.5], ["Be", "2h", 0.5, 0.5, 0.2011]], "relaxed_in": "r²SCAN", "starting_structure": "a calculated one from the Alexandria database"}, "values": {"unscreened_plasma_energy_of_free_electrons_eV": 6.63, "least_unscreened_plasma_energy_over_polarisations_eV": 5.33, "polarisation_of_plasmon_and_onset": "across c", "lowest_plasmon_eV": 23.34, "interband_onset_eV": null, "reflectance_percent": {"450 nm": 46, "550 nm": 40, "633 nm": 51, "650 nm": 54}, "permittivity_at_633_nm": {"ε1": -3.7, "ε2": 10}, "dip_in_reflectance": {"wavelength_nm": 550, "reflectance_percent": 40}, "interband_ε2": {"0.5 eV": 33, "0.75 eV": 22, "1 eV": 28, "1.25 eV": 26, "1.5 eV": 14, "2 eV": 9.7, "3 eV": 13, "5 eV": 7.4}, "plasmonic_quality_−ε1/ε2_at_633_nm": 0.35, "colour_CIELAB": {"L*": 72, "a*": 7, "b*": -3, "C*": 8}, "sunlight_absorbed_by_an_opaque_piece_percent": 37, "daylight_through_a_10_nm_film_percent": 38, "width_of_hyperbolic_range_eV": 0.0, "absorption_of_a_small_sphere_in_water_um2_per_um3": {"400 to 700 nm": 20, "700 to 1350 nm": 4.9}, "mean_interband_ε2_from_800_to_2500_nm": 24}, "ground_state": {"method": "r²SCAN", "program": "dft", "energy_above_hull_meV_per_atom": 0, "magnetic_order": "none"}, "notes_on_the_results": {"notes": ["The free electrons' plasma energy is 6.63 eV (7.2 across c and 5.3 along c). The plasmon is given for light polarised across c, where the crystal conducts best. That polarisation's ε₁ first rises through zero at 2.11 eV, but with an ε₂ of 8.3 that is too damped to count as a plasmon. The lowest zero that is sharp, or has little loss, is the plasmon at 23.34 eV.", "Up to 8 eV, the mean ε₂ of the transitions between bands has local peaks of 29 at 1.1 eV and 14 at 2.6 eV. For light polarised across c, the ε₂ of the transitions between bands is already over 1 at 0.3 eV, the lowest energy that is looked at, so no onset is given. A clear window, in which it stays under 1 just above the plasmon, is looked for only where the plasmon lies under 5 eV.", "At 633 nm, depending on the polarisation, it reflects 49% across c and 56% along c, a contrast of 8 points by the unrounded values.", "Between 0.5 and 5 eV, a small sphere of it in water absorbs with its most prominent peak at 1.99 eV, where its cross-section for each volume is 22 μm² per μm³ and ε is −2.5 + 8.1i for the polarisation that absorbs most. By 5 eV that cross-section has risen further, to 53. The sphere's plasmon needs ε₁ near −3.5 and a small ε₂.", "From 5.90 eV to 6.77 eV, ε₁ is negative for one polarisation and positive for another, and that is the widest of several such stretches. But to count as hyperbolic it has to be larger in size than ε₂ in both, and no such range is 0.05 eV wide. Within that stretch it comes nearest at 6.40 eV, where ε is 1.3 + 6.6i across c and −1.7 + 6.8i along c."]}, "run_times": {"this_property": ["r²SCAN single point with independent-particle optics (6 atoms, 864 k-points, 432-point k-mesh for the optics, 65 bands, k·p interpolation between the k-points): 60 s on 4 vCPUs (Intel Xeon)."]}}